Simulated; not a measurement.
{"formula": "Cu2MnO5", "space_group": "P-1", "property": "dielectric response", "method": {"name": "r²SCAN+U (U = 1.7 eV on Mn) finite displacements for the vibrations and the Born charges, by forces and Berry phases, and HSE06 perturbation theory for the electronic permittivity, at 0 K, in its magnetic order", "program": "dft", "known_error": "In our tests of this method on magnetic insulators in which HSE06 gave a value, most of them with a U, the electronic permittivity was typically 5% from the measured one (12 crystals, whose mean errors reached 10%), and the static one typically 7% (15, many measured at room temperature, whose mean errors reached 21%)."}, "notes": ["Perturbation theory here doesn't take r²SCAN with spin, so the electronic permittivity is HSE06's, on the same structure.", "The indices and the reflectance, at normal incidence, hold well below the gap and above the vibrations, and the polarisability is by Clausius and Mossotti's relation. A single permittivity is a mean over directions, and the single index and the reflectance follow from the mean electronic permittivity. The principal indices are listed lowest first, and the birefringence is their spread.", "Tensors have x along a and y in the plane of a and b, and a Born tensor is that of the atom at its site's listed position, with a row for each direction of the field. An element's sites are numbered in the structure's order.", "The listed frequencies are harmonic, at Γ and transverse, with each degenerate set given once. Stability away from Γ wasn't calculated.", "The remaining notes are on the crystal's structure and ground state.", "r²SCAN binds monovalent Cu in oxides too weakly against divalent Cu and the metal, by about 0.1 eV for each Cu atom in our test against measurement. So it makes Cu₂O unstable against CuO and Cu, though the real one is stable.", "r²SCAN+U can choose the wrong magnetic order, or give one to a crystal that really has none."], "caution": "Some of these results are doubtful; see the notes after them.", "values": {"static_permittivity": 12.8, "electronic_permittivity": 8.84, "ionic_permittivity": 3.94, "refractive_index": 2.97, "principal_refractive_indices": [2.551, 2.829, 3.464], "birefringence": 0.914, "reflectance_below_the_gap": 0.247, "electronic_polarisability_Å3_per_formula_unit": 17.0, "static_permittivity_tensor": [[17.6, 1.2, -0.5], [1.2, 10.6, -0.3], [-0.5, -0.3, 10.2]], "electronic_permittivity_tensor": [[11.8, 0.64, -0.5], [0.64, 7.09, -0.78], [-0.5, -0.78, 7.59]], "born_charges_e": [{"site": "Cu1", "mean": 2.74, "tensor": [[4.15, -0.65, 1.29], [-0.03, 2.35, 0.09], [-0.04, -0.68, 1.72]]}, {"site": "Cu2", "mean": 2.01, "tensor": [[2.76, 0.34, 0.67], [0.55, 1.95, -0.55], [1.23, -0.13, 1.32]]}, {"site": "Cu3", "mean": 2.02, "tensor": [[2.01, 1.14, 1.27], [0.33, 2.31, -0.54], [0.44, -0.21, 1.74]]}, {"site": "Mn", "mean": 3.99, "tensor": [[3.32, 0.21, -1.01], [0.58, 3.65, 0.81], [-0.38, 0.49, 5.0]]}, {"site": "O1", "mean": -1.32, "tensor": [[-1.29, -1.49, -1.23], [-0.76, -1.8, 0.19], [-0.59, 0.14, -0.88]]}, {"site": "O2", "mean": -1.79, "tensor": [[-0.47, 0, 0.38], [0.05, -0.53, 0.27], [-0.36, -0.05, -4.36]]}, {"site": "O3", "mean": -1.3, "tensor": [[-1.77, 0.49, 1.02], [0.34, -1.13, -0.83], [0.9, -0.56, -1.0]]}, {"site": "O4", "mean": -2.13, "tensor": [[-3.56, -0.76, -1.06], [-1.13, -1.99, -0.26], [-0.07, 0.44, -0.84]]}, {"site": "O5", "mean": -1.84, "tensor": [[-1.69, 0.56, -0.35], [0.33, -2.66, 0.58], [-0.54, 0.15, -1.18]]}], "infrared_active_frequencies_cm-1": [102, 116, 135, 173, 173, 185, 220, 237, 251, 285, 307, 327, 361, 379, 383, 452, 467, 471, 509, 584, 708, 738, 804, 877], "permittivity_that_each_adds": [0.1, 0.12, 0.22, 0.03, 0.15, 0.13, 0.27, 0.27, 0.29, 0.03, 0.09, 0.08, 0.04, 0.12, 0.04, 0.14, 0.15, 0.06, 0.34, 0.31, 0.14, 0.31, 0.17, 0.37], "other_optical_frequencies_cm-1": [89, 106, 131, 148, 165, 190, 204, 284, 317, 330, 355, 369, 411, 416, 444, 503, 525, 686, 733, 786, 886], "highest_polar_longitudinal_frequency_cm-1": 943}, "structure": {"cell": {"a": 5.464, "b": 5.787, "c": 7.298, "alpha": 106.73, "beta": 98.7, "gamma": 111.32}, "sites": [["Cu", "1a", 0, 0, 0], ["Cu", "1e", 0.5, 0.5, 0], ["Cu", "2i", 0.054, 0.6689, 0.2152], ["Mn", "2i", 0.3801, 0.8069, 0.7009], ["O", "2i", 0.159, 0.3813, 0.0438], ["O", "2i", 0.2522, 0.6929, 0.4582], ["O", "2i", 0.2618, 0.0072, 0.8295], ["O", "2i", 0.2705, 0.0238, 0.2282], ["O", "2i", 0.3156, 0.5371, 0.7785]], "relaxed_in": "r²SCAN+U (U = 1.7 eV on Mn)", "starting_structure": "a calculated one from the Open Quantum Materials Database"}, "ground_state": {"method": "r²SCAN+U", "program": "dft", "energy_above_hull_meV_per_atom": 171, "magnetic_order": "antiferromagnetic"}, "notes_on_the_results": {"notes": ["Of the 3.94 that the ions add to the mean permittivity, 0.37 comes from the vibration at 877 cm⁻¹ (kinetic energy 77% O and 23% Mn) and 0.34 from that at 509 cm⁻¹ (80% O and 18% Cu). The lowest vibration that adds 0.1 or more is at 116 cm⁻¹ (63% Cu and 34% O), and adds 0.12. The polar vibrations' mean frequency, weighted by what each adds and taken over inverse squares, is 266 cm⁻¹. That leaves out those under 116 cm⁻¹, which together add only 0.10.", "The lowest optical vibration's kinetic energy is 79% O and 15% Mn, and the highest one's 77% O and 23% Mn.", "Where the gap without exact exchange is narrow or closed, as it is here, HSE06's electronic permittivity can be far off.", "The structure's symmetry forbids piezoelectricity.", "For comparison, the crystal was relaxed again and calculated wholly in PBEsol, with a U of 7 eV on Cu and 3.9 eV on Mn. Its volume there is 4.0% larger. Its gap on the k-mesh is then 0.34 eV. That gives a mean electronic permittivity of 8.44 and a static one of 13.0, with the lowest vibration at 58 cm⁻¹. That relaxation, and any run in PBEsol with phonons or Berry phases, count in this record's times, but not in its values.", "The remaining notes are on the crystal's structure and ground state.", "The crystal's relaxation began in space group C2/m with 16 atoms in the primitive cell, and didn't keep that symmetry.", "The crystal has moments on Cu, which has no U, and in our tests on such compounds the gap in r²SCAN+U was typically a third of HSE06's."]}, "run_times": {"this_property": ["r²SCAN+U finite-difference Γ-point phonons with their ground state (32 atoms, 112 k-points, spin-polarised): 73 min on 16 vCPUs (Intel Xeon).", "r²SCAN+U single point with Berry-phase polarisation, 49 runs (32 atoms, 147 k-points, spin-polarised): 32 s to 7.0 min each on 16 vCPUs, summing to 2.1 h.", "HSE06 single point (32 atoms, 24 k-points, spin-polarised): 34 min on 16 vCPUs (AMD EPYC).", "HSE06 DFPT permittivity and Born charges with their ground state (32 atoms, 24 k-points, further k-points of its own for the field's response, spin-polarised): 47 min on 32 vCPUs (Intel Xeon).", "PBEsol+U single point, 7 runs (32 atoms, spin-polarised): from 10 s (30 k-points) to 41 s (128 k-points) on 16 vCPUs, summing to 2.4 min.", "PBEsol+U search for the lowest filling of the orbitals (32 atoms, 9 k-points, spin-polarised, light settings): 46 s on 4 vCPUs (Intel Xeon).", "PBEsol+U relaxation, 3 runs (32 atoms, spin-polarised): from 40 s (50 k-points, 2 steps) to 5.6 min (112 k-points, 12 steps) on 16 vCPUs (Intel Xeon), summing to 8.3 min.", "PBEsol+U single point with band energies, 3 runs (32 atoms, 112 k-points, spin-polarised): from 38 s (bands at 15 k-points) to 81 s (bands at 37 k-points) on 16 vCPUs, summing to 3.3 min.", "PBEsol+U DFPT Γ-point phonons, permittivity and Born charges with their ground state (32 atoms, 112 k-points, further k-points of its own for the field's response, spin-polarised): 33 min on 16 vCPUs (AMD EPYC).", "Together these used 100 vCPU-hours."]}}